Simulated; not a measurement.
{"formula": "SrY3S4", "space_group": "Cmmm", "property": "optical response and colour of a metal", "method": {"name": "r²SCAN", "program": "dft", "known_error": "In our tests on 21 metals, its reflectance near 633 nm missed the measured one by 4 percentage points in the median, but by 19 to 28 in copper, TiN and AuAl₂, and in an earlier test by 38 in VN."}, "notes": ["The spectrum is that of independent particles, without local fields or spin–orbit coupling. The free electrons' damping isn't calculated, but taken as 0.1 eV. The transitions between bands are smeared by 0.1 eV, and their lifetimes, which would smooth peaks and dips, are left out.", "A reflectance is a flat surface's at normal incidence, and the colour is that of its mirror reflection in daylight. They and ε are means over polarisations. The film is free-standing and has that mean ε, and the sunlight is AM1.5G. The sphere is far smaller than the wavelength, and a value for a range is a mean over photon energy. The dip is the lowest clear local minimum from 390 to 750 nm, and its place is only rough.", "The lowest plasmon is taken as the first energy at which ε₁ rises through zero with an ε₂ under 2, or under 5 if that zero is sharp. The strongest peak of energy loss can lie far higher."], "structure": {"cell": {"a": 8.001, "b": 11.273, "c": 3.964}, "sites": [["Sr", "2a", 0, 0, 0], ["Y", "2b", 0.5, 0, 0], ["Y", "4f", 0.25, 0.25, 0.5], ["S", "4h", 0.2621, 0, 0.5], ["S", "4i", 0, 0.2557, 0]], "relaxed_in": "r²SCAN", "starting_structure": "a calculated one from the Alexandria database"}, "values": {"unscreened_plasma_energy_of_free_electrons_eV": 5.03, "least_unscreened_plasma_energy_over_polarisations_eV": 4.83, "polarisation_of_plasmon_and_onset": "none, as they are those of the mean ε", "lowest_plasmon_eV": 2.63, "interband_onset_eV": null, "width_of_clear_window_above_plasmon_eV": 1.3, "reflectance_percent": {"450 nm": 7, "550 nm": 60, "633 nm": 79, "650 nm": 81}, "permittivity_at_633_nm": {"ε1": -4.2, "ε2": 1.3}, "dip_in_reflectance": {"wavelength_nm": 420, "reflectance_percent": 3}, "interband_ε2": {"0.5 eV": 35, "0.75 eV": 10, "1 eV": 3.8, "1.25 eV": 1.9, "1.5 eV": 1.3, "2 eV": 1.0, "3 eV": 0.64, "5 eV": 3.6}, "plasmonic_quality_−ε1/ε2_at_633_nm": 3.1, "colour_CIELAB": {"L*": 81, "a*": -1, "b*": 69, "C*": 69}, "sunlight_absorbed_by_an_opaque_piece_percent": 30, "daylight_through_a_10_nm_film_percent": 85, "width_of_hyperbolic_range_eV": 0.0, "absorption_of_a_small_sphere_in_water_um2_per_um3": {"400 to 700 nm": 53, "700 to 1350 nm": 5.7}, "mean_interband_ε2_from_800_to_2500_nm": 7.3}, "ground_state": {"method": "r²SCAN", "program": "dft", "energy_above_hull_meV_per_atom": 38, "magnetic_order": "none"}, "notes_on_the_results": {"notes": ["The free electrons' plasma energy is 5.03 eV (4.9 along a, 4.8 along b and 5.3 along c). With the transitions between bands, the lowest plasmon lies at 2.63 eV, where the mean ε₁ rises through zero and ε₂, with the free electrons' part, is 0.88. By axis, the lowest plasmons are: 2.63 eV along a, 2.63 eV along b and 2.64 eV along c.", "The mean ε₂ of the transitions between bands is already over 1 at 0.3 eV, the lowest energy that is looked at, so no onset is given. But it falls under 1 higher up. Counting only energies below 5 eV, it stays there longest from 1.99 eV, and that stretch ends at 3.93 eV. It stays under 1 from the plasmon up to 3.93 eV, which is a clear window of 1.30 eV.", "At 633 nm, depending on the polarisation, it reflects 76% along a, 81% along b and 79% along c, a contrast of 5 points.", "Between 0.5 and 5 eV, a small sphere of it in water absorbs with its most prominent peak at 2.04 eV, where its cross-section for each volume is 170 μm² per μm³ and ε is −3.5 + 1.2i for the polarisation that absorbs most. The sphere's plasmon needs ε₁ near −3.5 and a small ε₂."]}, "run_times": {"this_property": ["r²SCAN single point with independent-particle optics (8 atoms, 336 k-points, 168-point k-mesh for the optics, 106 bands, k·p interpolation between the k-points): 40 s on 4 vCPUs (AMD EPYC)."]}}